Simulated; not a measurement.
{"formula": "Zr3RuCu2", "space_group": "P4/mmm", "property": "plasma frequency and Fermi velocity", "method": {"name": "r²SCAN", "program": "The DFT code and BoltzTraP2 26.3.1", "known_error": "In our tests on 28 metals, its plasma frequencies missed the measured ones by 13% in the median and were mostly too high, most of all in the magnets Fe and FeSn, at 1.7 and 2.6 times the measured."}, "notes": ["BoltzTraP2 interpolated the bands from 462 irreducible k-points. The sums over the Fermi surface are at 300 K, without spin–orbit coupling. The plasma frequency is Drude's, unscreened. All electrons are taken to have one mean free path λ, which isn't calculated. Correlations that make electrons heavier are left out.", "These are the figures of the magnetic order that is given, and can change much with that order.", "The remaining notes are on the crystal's structure and ground state.", "r²SCAN can give a metal moments that are too large, or that the real one lacks, and can choose the wrong order."], "caution": "The crystal's structure or ground state is in some doubt; see the notes after the results.", "structure": {"cell": {"a": 3.27, "c": 9.728}, "sites": [["Zr", "1a", 0, 0, 0], ["Zr", "2g", 0, 0, 0.3333], ["Ru", "1d", 0.5, 0.5, 0.5], ["Cu", "2h", 0.5, 0.5, 0.1727]], "relaxed_in": "r²SCAN", "starting_structure": "a calculated one from the Alexandria database"}, "values": {"plasma_frequency_eV": 3.77, "rms_fermi_velocity_1e5_m_per_s": 4.05, "resistivity_times_mean_free_path_1e-16_ohm_m2": 15.1, "lowest_plasma_frequency_eV": 2.55, "highest_plasma_frequency_eV": 4.24, "resistivity_times_mean_free_path_along_best_axis_1e-16_ohm_m2": 11.7, "resistivity_times_mean_free_path_along_worst_axis_1e-16_ohm_m2": 35.3, "spin_polarisation_of_current_percent": -25}, "ground_state": {"method": "r²SCAN", "program": "dft", "energy_above_hull_meV_per_atom": 47, "magnetic_order": "ferromagnetic", "kind_of_order_is_decided_in_this_method": false}, "notes_on_the_results": {"notes": ["The plasma frequency is 4.24 eV in the ab plane and 2.55 along c, with a root mean square of 3.77.", "The resistivity times λ is 11.7 × 10⁻¹⁶ Ω m² in the ab plane and 35.3 along c, with a harmonic mean of 15.1.", "The mean plasma frequency is 2.31 eV for the majority spin and 2.97 eV for the minority spin, which add in squares. In these sums the two spins have 0.23 and 0.34 states per eV and atom, with root-mean-square velocities of 3.95 and 4.12 × 10⁵ m/s. With one relaxation time, the current's spin polarisation is 25%, in favour of the minority spin.", "The remaining notes are on the crystal's structure and ground state.", "The magnetic order is undecided, since the lowest states are too close to rank with confidence."]}, "run_times": {"this_property": ["r²SCAN single point with band energies, 5 runs (6 atoms, 968 k-points, spin-polarised): from 8 s (bands at 192 k-points) to 31 s (bands at 320 k-points) on 16 vCPUs, summing to 94 s.", "BoltzTraP2, band interpolation and Boltzmann transport, 3 runs (6 atoms, 12 bands): from 6 s (84 irreducible k-points) to 9 s (462 irreducible k-points) on 4 vCPUs (Intel Xeon), summing to 22 s.", "Together these used 27 vCPU-minutes."]}}